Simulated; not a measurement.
{"formula": "Sr2Rh4Sn3As", "space_group": "P-4m2", "property": "electric field gradients and quadrupole couplings", "method": {"name": "r²SCAN", "program": "dft", "known_error": "In our tests on 74 crystals, 83 quadrupole couplings of various elements lay typically 10% from the measured ones, and within 25% four times in five, though small ones can be far off."}, "notes": ["The gradients are for atoms at rest. Vzz is the tensor's principal value of largest size. A coupling is the size of eQVzz/h, for the isotope's tabulated quadrupole moment Q (Stone, IAEA, INDC(NDS)-0833, 2021). A site's number counts its element's sites in the structure's order.", "Spin–orbit coupling is left out, which can move the gradients at and beside Sn. In our tests it moved some heavy elements' by next to nothing, and Bi's in Bi₂Se₃ by over half."], "caution": "Some of these results are doubtful; see the notes after them.", "structure": {"cell": {"a": 4.535, "c": 10.43}, "sites": [["Sr", "2g", 0, 0.5, 0.254], ["Rh", "1a", 0, 0, 0], ["Rh", "1b", 0.5, 0.5, 0], ["Rh", "2g", 0, 0.5, 0.617], ["Sn", "1c", 0.5, 0.5, 0.5], ["Sn", "2g", 0, 0.5, 0.871], ["As", "1d", 0, 0, 0.5]], "relaxed_in": "r²SCAN", "starting_structure": "a calculated one from the Alexandria database"}, "values": {"sites": {"Sr": {"Vzz_1e21_V_per_m2": -1.03, "asymmetry": 0.12, "isotope": "87Sr", "quadrupole_coupling_size_MHz": 7.63, "highest_NQR_line_MHz": 1.27}, "Rh1": {"Vzz_1e21_V_per_m2": 0.56, "asymmetry": 0.0}, "Rh2": {"Vzz_1e21_V_per_m2": 1.18, "asymmetry": 0.0}, "Rh3": {"Vzz_1e21_V_per_m2": 4.93, "asymmetry": 0.59}, "Sn1": {"Vzz_1e21_V_per_m2": -10.5, "asymmetry": 0.0}, "Sn2": {"Vzz_1e21_V_per_m2": -6.33, "asymmetry": 0.2}, "As": {"Vzz_1e21_V_per_m2": -8.93, "asymmetry": 0.0, "Vzz_axis": "along c", "isotope": "75As", "quadrupole_coupling_size_MHz": 67.2, "highest_NQR_line_MHz": 33.6}}}, "ground_state": {"method": "r²SCAN", "program": "dft", "energy_above_hull_meV_per_atom": 51, "magnetic_order": "none"}, "notes_on_the_results": {"notes": ["By Löwdin's projections, As's p orbital along the axis of Vzz holds 1.27 electrons, and the two across it 1.11 each on average. These counts move charge from anions to cations, so they compare only between sites with like neighbours, and to about 0.03 electron. In our tests an imbalance of under 0.2 electron followed the gradient poorly.", "At Sr, Rh1, Rh2, Rh3, Sn1 and Sn2, a coarser mesh of k-points may change the gradient by up to a quarter, or by 0.04 × 10²¹ V/m² where it is small."]}, "run_times": {"this_property": ["r²SCAN single point with electric field gradients (10 atoms, 1,960 k-points): 32 s on 16 vCPUs (AMD EPYC).", "r²SCAN single point with electric field gradients (10 atoms, 864 k-points): 47 s on 4 vCPUs (AMD EPYC).", "r²SCAN single point (10 atoms, 432 k-points): 46 s on 4 vCPUs (AMD EPYC).", "Together these used 15 vCPU-minutes."]}}